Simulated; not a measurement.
{"formula": "KLiF2", "space_group": "P4/nmm", "property": "refractive index and optical absorption", "method": {"name": "r²SCAN by independent particles, moved to HSE06's gap, without excitons, local fields, phonons or spin–orbit coupling", "program": "dft", "known_error": "In our tests on 54 crystals with direct gaps over 1.2 eV, it missed the refractive index measured below the gap by 3% on average, while Abbe numbers were about a quarter too high, and absorption near the edge was often only half the measured."}, "notes": ["The onsets rest on HSE06's gap, which is too narrow in such halides, and leave out excitons, which lower a real edge and so take back part of that error. In our tests on five, that gap lay from 1.5 eV under the measured edge of absorption to 0.3 above it.", "The remaining notes are on the crystal's structure and ground state.", "The gap of a halide in r²SCAN is typically 25 to 35% too narrow, by our tests."], "values": {"refractive_index_at_long_wavelengths": 1.4, "electronic_permittivity": 1.95, "refractive_index_at_589_nm": 1.4, "birefringence_at_long_wavelengths": 0.004, "birefringence_at_589_nm": 0.004, "abbe_number": 110, "onset_of_direct_absorption_at_1_per_μm_eV": 9.16, "onset_above_band_gap_eV": 0.26, "onset_of_direct_absorption_at_10_per_μm_eV": 9.73, "direct_absorption_at_589_nm_per_μm": 0, "efficiency_of_an_ideal_solar_cell_0.5_μm_thick_by_direct_absorption_percent": 0.0}, "structure": {"origin_choice": 2, "cell": {"a": 3.763, "c": 7.409}, "sites": [["K", "2c", 0.25, 0.25, 0.3144], ["Li", "2c", 0.25, 0.25, 0.9214], ["F", "2a", 0.75, 0.25, 0], ["F", "2c", 0.25, 0.25, 0.6701]], "relaxed_in": "r²SCAN", "starting_structure": "a calculated one, made by putting other elements into a structure from the Materials Project or the Crystallography Open Database and relaxing it with the learned potential PET-OMat"}, "ground_state": {"method": "r²SCAN", "program": "dft", "energy_above_hull_meV_per_atom": 7, "magnetic_order": "none"}, "notes_on_the_results": {"notes": ["Every transition is moved up by 1.33 eV, which makes the least direct gap 9.14 eV, as in HSE06. The band gap in HSE06 is 8.90 eV, and without phonons nothing is absorbed between the two.", "The transition across r²SCAN's least direct gap, at Γ, is allowed: its Kane energy 2|p|²/m is 3.03 eV, as a mean over polarisations (4.5 across c and 0.00 along c). That is summed over the 2 transitions within about 0.03 eV of the lowest.", "Some polarisation reaches 1 per μm at 9.15 eV, and at 9.32 eV all of them do, a spread of 0.17 eV. By axis, it is first reached at 9.15 eV across c and 9.32 eV along c.", "Up to 16 eV, the mean ε₂, smoothed by 0.1 eV, has peaks of 2.1 at 13.5 eV and 1.3 at 15.8 eV."]}, "run_times": {"this_property": ["HSE06 single point with band energies (8 atoms, 75 k-points, bands at 5 k-points): 6 s on 16 vCPUs (Intel Xeon 6975P-C).", "r²SCAN single point with independent-particle optics (8 atoms, 144 k-points, 55 bands, k·p interpolation between the k-points): 26 s on 4 vCPUs (Intel Xeon).", "r²SCAN single point with independent-particle optics (8 atoms, 144 k-points, 1 k-point for the optics, 20 empty bands): 7 s on 4 vCPUs (Intel Xeon).", "Together these used 3.8 vCPU-minutes."]}}